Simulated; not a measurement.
{"property": "how strain changes a hop's barrier", "host": "rock-salt MgO", "formula": "MgO", "defect": "an interstitial Pt", "symbol": "Pt_i", "method": "Plane-wave PAW DFT, in a supercell of 160 sites with one k-point away from Γ, Gaussian smearing of 0.01 eV and no symmetry, at 0 K and without vibrations, dispersion or spin–orbit coupling. The starts are the lowest form and the highest saddle of the lowest path for long-range travel that a search with elastic bands had found in r²SCAN, without strain and with an older build. r²SCAN relaxed the atoms to 0.005 eV/Å without strain, and to 0.01 at each strain of the series. The saddle, to twice those forces, came from a minimum-mode search that tested its curvature and order once but not its ends, and was mostly followed by relaxations across that mode and our own Newton steps along it. HSE06 and PBEsol each moved the atoms again, without strain. Each method has its own lattice and elastic constants, and its cutoff's middle is 570 eV in r²SCAN, 510 eV in HSE06 and 510 eV in PBEsol. Each relaxed cell was searched for lower electronic states. A strained one starts from the unstrained structure and magnetic order, so another form may come lower under strain. Dipoles come from the stress less the perfect supercell's, averaged over the defect's own symmetry. Charged formation energies have Kumagai and Oba's correction, with r²SCAN's static permittivity and its slope in the strain. Their dipoles take the band edge's own slope, in place of the program's estimated offset. A barrier is a plain difference of energies.", "known_error": "This kind missed its check against measurements. The main methods missed five measured migration volumes, all small, by 93% of their mean size on average. Only one was in a host with a gap, germanium, where r²SCAN has the right sign but over twice the size. No saddle's anisotropy was checked. A migration volume can depend on the supercell's size, mostly in oxides and Ge. In r²SCAN a larger supercell changed 13 of 77 migration volumes by over 10% and 0.5 Å³, with a median of 19% among those. Ten of them were among the 32 in oxides, and two among the five in Ge.", "definitions": "Strain and stress are positive in tension. The conventional cell's a lies along x and its b in the plane of x and y, and tensors are listed as xx, yy, zz, yz, xz and xy. The elastic dipole is minus the formation energy's slope in the strain, with the atoms' chemical potentials fixed. The relaxation volume is that energy's slope in the pressure, where 1 Å³ is 6.24 meV/GPa. It's the crystal's change of volume at a fixed number of sites. An atom's listed neighbours are only its nearest, and may leave out bonds that are over about a tenth longer. A charged defect's values depend on where its electrons go, and have the Fermi level tied to the valence band's top unless they name the conduction band. Where a strain splits either edge, dipoles and slopes take its mean. The barrier is the saddle's energy over the lowest form's, which needn't lie beside it, and leaves out the defect's formation. The migration dipole is the saddle's less the mean over the lowest form's orientations, and a positive migration volume means that pressure raises the barrier. Under biaxial strain the crystal is a film on the named plane with a free face, and under uniaxial stress a bar along the named direction with free sides, both by linear elasticity. Slopes are for the printed orientation under each equivalent plane or direction. The series takes at each sign the one that lowers the energy most, as if the defect could turn, and does so for the form and the saddle separately, so it gives the easiest copy of this hop, which needn't be enough for long-range travel. The barrier's slopes hold only while a strain splits the lowest form's orientations by less than kT.", "notes": ["This charge needn't be the stable one at a given Fermi level.", "At a biaxial strain of +1% in r²SCAN, the saddle may have changed its form, as an atom moved 0.26 Å and its energy is 32 meV higher than the stresses account for."], "host_crystal": {"space_group": "Fm-3m", "a_b_c_Å": {"r²SCAN": [4.204, 4.204, 4.204], "HSE06": [4.202, 4.202, 4.202], "PBEsol": [4.215, 4.215, 4.215]}, "volume_per_atom_Å3": {"r²SCAN": 9.29, "HSE06": 9.27, "PBEsol": 9.36}, "bulk_modulus_GPa": {"r²SCAN": 167, "HSE06": 167, "PBEsol": 157}, "elastic_constants_in_r²SCAN_GPa": {"C11": 310, "C12": 95, "C44": 157}, "band_gap_eV": {"r²SCAN": 5.69, "HSE06": 6.55, "PBEsol": 4.62}, "gap_under_pressure_meV_per_GPa": {"r²SCAN": 61.2, "HSE06": 64.5, "PBEsol": 61.0}}, "lowest_form": {"charge": 2, "net_spin_μB": 0, "structure_in_r²SCAN": {"point_group_within_0.1_Å": "2/m", "in_words": "One Pt lies between the sites, with 2 O at 1.94 Å, 2 O at 2.12 Å, 2 Mg at 2.24 Å and 4 Mg at 2.66 to 2.67 Å. The host's other largest moves are Mg by 0.78 Å, Mg by 0.78 Å, O by 0.46 Å and O by 0.46 Å.", "nearest_atoms_Å": ["Pt 0.00 0.00 0.00", "O 0.00 1.38 -1.37", "O 0.00 -1.38 1.37", "O 1.69 -0.91 -0.91", "O -1.69 0.91 0.91", "Mg 0.25 1.58 1.57", "Mg -0.26 -1.58 -1.57", "Mg -2.12 -1.18 1.09", "Mg 2.12 1.18 -1.09", "Mg -2.12 1.11 -1.18", "Mg 2.12 -1.11 1.18"]}, "Bader_charges_and_volumes_in_r²SCAN": "Pt +0.46 e and 14.9 Å³; the perfect host's Mg +1.74 e and 4.4 Å³; the perfect host's O -1.74 e and 14.1 Å³", "elastic_dipole_eV": {"r²SCAN": [20.5, 44.6, 44.6, 0.5, 8.3, 8.3], "HSE06": [20.3, 44.0, 44.0, 0.6, 8.1, 8.1], "PBEsol": [19.9, 42.5, 42.5, 1.0, 7.8, 7.8]}, "relaxation_volume_Å3": {"r²SCAN": 35.1, "HSE06": 34.7, "PBEsol": 35.6}, "relaxation_volume_with_the_Fermi_level_at_the_conduction_band_Å3": {"r²SCAN": 54.7, "HSE06": 55.4, "PBEsol": 55.1}}, "saddle": {"charge": 2, "net_spin_μB": 0, "structure_in_r²SCAN": {"point_group_within_0.1_Å": "1", "in_words": "One Pt lies between the sites, with 3 O at 1.87 to 2.01 Å, 3 Mg at 2.27 to 2.43 Å and 1 Mg at 2.65 Å. One Mg lies between the sites, with 3 O at 1.84 to 1.87 Å, 1 Pt at 2.27 Å and 3 Mg at 2.40 to 2.44 Å. A site of Mg, which in the perfect crystal has 6 neighbours at a mean 2.10 Å, is empty, with 5 O at 2.14 to 2.29 Å and 1 O at 2.47 Å from its middle. The host's other largest moves are O by 0.49 Å, Mg by 0.40 Å and Mg by 0.33 Å.", "nearest_atoms_Å": ["Mg -0.76 -0.57 0.62", "Pt 0.84 0.51 -0.59", "O -2.37 0.05 -0.03", "O -0.10 0.04 2.25", "O 2.37 -0.15 0.26", "O -0.10 -2.20 -0.01", "O -0.26 0.19 -2.23", "O -0.19 2.19 -0.17", "Mg 2.29 0.05 -2.44", "Mg -2.37 0.13 2.26", "Mg -2.37 -2.22 -0.11", "Mg 2.23 2.41 0.01", "Mg -0.01 -2.21 2.25", "Mg -0.16 2.29 -2.28"]}, "Bader_charges_and_volumes_in_r²SCAN": "Pt +0.35 e and 16.3 Å³; Mg +1.68 e and 4.2 Å³", "elastic_dipole_eV": {"r²SCAN": [40.1, 31.2, 35.7, -6.5, -0.4, 1.4], "HSE06": [39.7, 32.9, 32.9, -6.3, -0.8, 0.8], "PBEsol": [38.6, 28.4, 35.0, -6.3, -0.6, 2.1]}, "relaxation_volume_Å3": {"r²SCAN": 34.3, "HSE06": 33.8, "PBEsol": 34.6}, "relaxation_volume_with_the_Fermi_level_at_the_conduction_band_Å3": {"r²SCAN": 53.9, "HSE06": 54.4, "PBEsol": 54.1}}, "hop": {"largest_moves_between_its_ends": "Pt by (0.0, 1.1, 1.1) Å, O by (0.5, 0.1, 0.7) Å and O by (-0.5, 0.7, 0.1) Å", "barrier_eV": {"r²SCAN": 0.8, "HSE06": 0.99, "PBEsol": 0.77}, "migration_dipole_eV": {"r²SCAN": [3.5, -5.4, -0.9, -6.5, -0.4, 1.4], "HSE06": [3.5, -3.2, -3.2, -6.3, -0.8, 0.8], "PBEsol": [3.6, -6.6, 0.1, -6.3, -0.6, 2.1]}, "migration_volume_Å3": {"r²SCAN": -0.9, "HSE06": -1.0, "PBEsol": -1.0}, "slopes_of_the_barrier": {"meV_per_%_of_biaxial_strain": {"(0 0 1)": {"r²SCAN": 13, "HSE06": -23, "PBEsol": 30}, "(0 1 0)": {"r²SCAN": -59, "HSE06": -23, "PBEsol": -78}, "(1 0 0)": {"r²SCAN": 84, "HSE06": 87, "PBEsol": 88}}, "meV_per_%_of_strain_under_uniaxial_stress": {"[1 1 0]": {"r²SCAN": -8, "HSE06": -19, "PBEsol": -8}, "[1 -1 0]": {"r²SCAN": 21, "HSE06": -3, "PBEsol": 36}, "[1 0 -1]": {"r²SCAN": -32, "HSE06": -19, "PBEsol": -43}, "[0 1 1]": {"r²SCAN": 108, "HSE06": 107, "PBEsol": 108}, "[1 0 1]": {"r²SCAN": -24, "HSE06": -3, "PBEsol": -30}, "[0 1 -1]": {"r²SCAN": -29, "HSE06": -24, "PBEsol": -25}}}, "classical_rates_with_an_assumed_prefactor_of_1e13_per_s": {"at_400_°C": {"log10_of_hops_per_s": {"r²SCAN": 7.0, "HSE06": 5.6, "PBEsol": 7.2}, "factor_at_1_GPa_of_pressure": {"r²SCAN": 1.1, "HSE06": 1.1, "PBEsol": 1.1}, "range_of_the_methods_in_decades": 1.6}}}, "agreement_of_the_methods": "Each of the defect's volumes and slopes has 3 methods. Of the 14 that aren't close to zero, they differ on the sign of 2 (the biaxial slope for the barrier on (0 0 1) and the uniaxial slope for the barrier on [1 -1 0]), and their range is a median 13% of the largest size.", "series_in_r²SCAN": {"hydrostatic_pressure": {"volume_change_%": [-1.5, 0.0, 1.5], "pressure_GPa": [2.58, 0.0, -2.42], "lowest_form": {"mean_distance_from_Pt_to_its_4_nearest_O_Å": [2.031, 2.034, 2.036]}, "saddle": {"mean_distance_from_Pt_to_its_3_nearest_O_Å": [1.955, 1.959, 1.963]}, "barrier_eV": [0.79, 0.803, 0.817]}, "biaxial_strain_on_(0 0 1)_unless_another_is_named": {"strain_%": [-2.0, -1.0, 0.0, 1.0, 2.0], "stress_GPa": [-7.88, -3.7, 0.0, 3.26, 6.12], "volume_change_per_unit_strain": 1.39, "lowest_form": {"plane": ["(0 0 1)", "(0 0 1)", null, "(1 0 0)", "(1 0 0)"], "mean_distance_from_Pt_to_its_4_nearest_O_Å": [2.031, 2.032, 2.034, 2.039, 2.044]}, "saddle": {"plane": ["(1 0 0)", "(1 0 0)", null, "(0 1 0)", "(0 1 0)"], "mean_distance_from_Pt_to_its_3_nearest_O_Å": [1.948, 1.954, 1.959, 1.968, 1.975]}, "barrier_eV": [0.881, 0.843, 0.803, 1.061, 1.295]}, "uniaxial_stress_along_[1 1 0]_unless_another_is_named": {"strain_%": [-1.0, 0.0, 1.0], "stress_GPa": [-3.4, 0.0, 3.19], "volume_change_per_unit_strain": 0.66, "lowest_form": {"direction": ["[1 -1 0]", null, "[0 1 1]"], "mean_distance_from_Pt_to_its_4_nearest_O_Å": [2.031, 2.034, 2.035]}, "saddle": {"direction": ["[0 1 1]", null, "[1 0 -1]"], "mean_distance_from_Pt_to_its_3_nearest_O_Å": [1.955, 1.959, 1.961]}, "barrier_eV": [0.841, 0.803, 0.909]}}, "run_times": ["r²SCAN relaxation and search for lower states of the perfect supercell, in the DFT code (160 atoms): 104 s on 8 vCPUs (AMD EPYC).", "r²SCAN relaxation and search for lower states, in the DFT code (161 atoms): 430 s on 8 vCPUs (Intel Xeon).", "r²SCAN relaxations and searches for lower states under strain of the perfect supercell, in the DFT code, 7 runs (160 atoms): 140 to 324 s each on 8 vCPUs (AMD EPYC).", "r²SCAN relaxations and searches for lower states under strain, in the DFT code (161 atoms): 3,796 s on 8 vCPUs (Intel Xeon).", "r²SCAN saddle search and search for lower states, in the DFT code (161 atoms): 2,577 s on 8 vCPUs (Intel Xeon).", "r²SCAN saddle searches and searches for lower states under strain, in the DFT code (161 atoms): 5,520 s on 8 vCPUs (AMD EPYC 9755).", "HSE06 relaxation and search for lower states of the perfect supercell, in the DFT code (160 atoms): 27 s on one H100.", "HSE06 relaxation and search for lower states, in the DFT code (161 atoms): 39 s on one H100.", "HSE06 saddle search and search for lower states, in the DFT code (161 atoms): 48 s on one H100.", "PBEsol relaxation and search for lower states of the perfect supercell, in the DFT code (160 atoms): 60 s on 8 vCPUs (AMD EPYC).", "PBEsol relaxation and search for lower states, in the DFT code (161 atoms): 171 s on 8 vCPUs (AMD EPYC 9755).", "PBEsol saddle search and search for lower states, in the DFT code (161 atoms): 204 s on 8 vCPUs (AMD EPYC 9755)."]}